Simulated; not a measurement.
{"formula": "AgInS2", "space_group": "R-3m", "property": "effective masses", "method": {"name": "r²SCAN without spin–orbit coupling or phonons, as the bare bands' conductivity masses, averaged over each edge's carriers at 300 K", "program": "The DFT code and BoltzTraP2 26.3.1", "known_error": "In our tests against HSE06 with spin–orbit coupling, r²SCAN's mean masses were 8% off for the electrons of 12 semiconductors and 13% off for the holes of nine, which were mostly too light."}, "notes": ["A carrier's mass is the harmonic mean over directions.", "The distance to the next band is the least at one k-point, among the states within 0.1 eV of the edge.", "Coordinates of k are in the reciprocal axes of the conventional cell.", "The remaining notes are on the crystal's structure and ground state.", "A crystal with this formula and space group has been made, but this one began from another, predicted structure, and needn't have the same arrangement of atoms.", "r²SCAN puts Cu's and Ag's filled d levels too high, so such a compound's gap is typically 0.6 to 1.1 eV too narrow, and can close."], "structure": {"cell": {"a": 3.852, "c": 22.443}, "sites": [["Ag", "3a", 0, 0, 0], ["In", "3b", 0, 0, 0.5], ["S", "6c", 0, 0, 0.1046]], "relaxed_in": "r²SCAN", "starting_structure": "a calculated one from the Alexandria database"}, "values": {"electron_mass_mₑ": 0.2, "electron_masses_by_direction_mₑ": {"in the ab plane": 0.25, "along c": 0.15}, "electron_density_of_states_mass_mₑ": 0.2, "effective_density_of_conduction_states_at_300_K_per_cm3": 2.3e+18, "conduction_bottom_at": "Γ", "distance_to_the_next_conduction_band_eV": 2.85, "hole_mass_mₑ": 0.69, "hole_masses_by_direction_mₑ": {"in the ab plane": 0.68, "along c": 0.73}, "hole_density_of_states_mass_mₑ": 3.7, "effective_density_of_valence_states_at_300_K_per_cm3": 1.8e+20, "valence_top_at": "near k = (0, 0.22, 0.86)", "distance_to_the_next_valence_band_eV": 0.36}, "ground_state": {"method": "r²SCAN", "program": "dft", "energy_above_hull_meV_per_atom": 43, "magnetic_order": "none"}, "notes_on_the_results": {"notes": ["The remaining notes are on the crystal's structure and ground state.", "The crystal lies 43 meV per atom above another structure of this formula, a measured one (COD 1509402) in space group I-42d."]}, "run_times": {"this_property": ["r²SCAN single point with band energies, 7 runs (4 atoms, 100 k-points): from 6 s (bands at 189 k-points) to 10 s (bands at 320 k-points) on 4 vCPUs (AMD EPYC), summing to 54 s.", "BoltzTraP2, band interpolation and Boltzmann transport (4 atoms, 3 bands, 744 irreducible k-points): 34 s on 4 vCPUs (AMD EPYC).", "Together these used 5.9 vCPU-minutes."]}}